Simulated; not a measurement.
{"title": "Infrared bands before and after a step. AsH₃(g) → AsH₂* + H*, at two bonded surface atoms (bare Ge and bare Ge) on otherwise H-covered Si(110)", "sort": "dissociative adsorption", "process": "epitaxy on Si from the vapour, or its doping, pretreatment or contamination", "equation": "AsH₃(g) → AsH₂* + H*", "surface": "H-covered Si(110): unreconstructed. Each dangling bond bears H, except at the reacting site. The site is two bonded surface atoms (Ge and Ge), which are bare. What it costs to uncover a site isn't counted. In the equation, * marks a group on the surface.", "molecules": ["arsine"], "series": [{"series": "dissociative adsorption, as the site's atoms change (reaction: AsH₃(g) → AsH₂* + H*; crystal: Si; face: (110); cover of the other sites: H; site: two bonded surface atoms)", "what_changes": "the site's atoms", "here": "at two bonded surface atoms (bare Ge and bare Ge)"}, {"series": "dissociative adsorption, as the face changes (reaction: AsH₃(g) → AsH₂* + H*; crystal: Si; cover of the other sites: H; site's atoms: Ge and Ge)", "what_changes": "the face", "here": "(110), at two bonded surface atoms (bare Ge and bare Ge)"}, {"series": "dissociative adsorption, as the reaction changes (crystal: Si; face: (110); cover of the other sites: H; at two bonded surface atoms (bare Ge and bare Ge))", "what_changes": "the reaction", "here": "AsH₃(g) → AsH₂* + H*"}], "method": {"structures": "The slab has 5 atomic layers, and was built at the bulk's r²SCAN+rVV10 lattice constants. Its lowest layer is held, as is the underside's ending of H. The top's reconstruction and cover were chosen, and weren't tested against others. A learned potential (or in a few steps a rule) proposed the step's product, and r²SCAN+rVV10 in our DFT code relaxed it and the surface before the step. Lower forms may exist. The periodic cell is 11.53 by 10.87 Å at 90°, with about 10 Å of vacuum along z. For this record each method relaxed all but the 24 held atoms again, in that same cell, by our quasi-Newton optimiser on VASP's forces, to 0.015 eV/Å unless a doubt says otherwise.", "dft": "Plane-wave PAW DFT in VASP 6.6.1, with a cutoff of 520 eV, a 2×2 mesh of k-points shifted from Γ by 0.5 and 0.5 of a step, Gaussian smearing of 0.02 eV, a dipole correction, and no spin unless a note says so. A value is r²SCAN+rVV10's unless it names another method.", "vibrations": "Each method's force constants are from central differences of its forces, at ±0.03 Å, or ±0.015 Å for an H on C, N, O, F or another H. Only the atoms whose positions are listed move: the added and the reacting groups, some other groups whose bond to H the step stretches, shortens or turns, and some of the atoms that hold them. The others are held in place, and atoms that a translation of the slab relates share their constants.", "bands": "A band gathers nearby modes with one assignment, and gives their summed intensity and their mean wavenumber, weighted by the intensities of r²SCAN+rVV10's modes. Another method's modes, and those with every moving H replaced by D, are matched by overlap, and left out where that is poor. Modes under 300 cm⁻¹ aren't given, nor the slab's own, nor most that are dark because like groups move out of phase. A band's coupling is the kinetic energy that the held neighbours would have as free masses, as a share of its own. It's stated from 4%, where the band is less sure, and the band is left out from 8%, or from 30% for a ligand's own motion. Some that are given still lie among the slab's own phonons, and would mix with them.", "assignments": "Our code makes the assignments, by each bond's share of the potential energy and the bends' kinetic energies. Shares are rough for bends, and for bonds in a ring or a bridge, so a name with a share under half is unsure too. “On” lists a group's bonded neighbours, and a dash says nothing of a bond's order. Symmetric and antisymmetric compare a bridge's bonds to like atoms, and otherwise the like bonds of the atom that is named first. A force constant is the Cartesian one between the bond's two atoms, along the bond, and not a valence one.", "intensities": "An intensity is the usual double-harmonic one, per mole of cells, for only the named directions of the field. The normal one is from the slope of the whole cell's dipole, so it includes the slab's screening, and is that for a field in the vacuum. That slope is found from the forces in fields of ±0.1 V/Å. The in-plane one sums both directions, from PBEsol's Born charges by perturbation theory, with no dipole correction. These are rough on so few k-points, and what their sum misses zero by is taken off the slab's own heavy atoms. ", "anharmonicity": "“With anharmonicity” is an estimate for stretches of H, which takes each bond as a Morse oscillator whose exponent is from DFT's forces at ±0.06 Å, with one exponent for all of a carbon's H. It's rough for hydrogen-bonded groups."}, "known_errors": ["Against 31 measured bands of groups on semiconductors, r²SCAN+rVV10's wavenumbers (with anharmonicity for stretches of H, and otherwise harmonic) are a median 0.6% off, or 12 cm⁻¹, with 12 too high. 30 are within 6%, and the worst is 7% off. Of 23 differences of 20 cm⁻¹ or more between like bands, 23 have the right sign, and their median error is 30%. That passed our marks, which were a median of 2.5%, nine in ten within 6%, four signs in five, and differences to 50%.", "Intensities weren't checked on surfaces. In 21 measured bands of 8 small gases, r²SCAN+rVV10's are a median 18% off, and lie between 0.7 and 1.6 times the measured ones, which are themselves unsure by 10 to 20%.", "The former's intensities of over 10 km/mol changed by a median of under 1% (at most 87%).", "The former's intensities of over 10 km/mol changed by a median 3% (at most 25%).", "Wavenumbers are unscaled, and are for this one structure at rest, with its periodic images moving in phase. Overtones, Fermi resonances, line widths, temperature, other conformers and sites, and coupling to groups that are held are all left out."], "before_the_step": {"moving_atoms": "Si₃H₃", "modes_given": "9 of 18", "bands": [{"assignment": "Si–H stretch of SiH on three Si", "at": "Si8 Si9", "modes": 2, "harmonic_per_cm": {"r²SCAN+rVV10": 2141, "rev-vdW-DF2": 2064, "PBEsol": 2078}, "with_anharmonicity_per_cm": 2061, "harmonic_with_D_per_cm": 1540, "bond_Å": {"r²SCAN+rVV10": 1.496, "rev-vdW-DF2": 1.509, "PBEsol": 1.51}, "force_constant_eV_per_Å2": 15.7}, {"assignment": "Si–H stretch of SiH on Ge and two Si", "at": "Si4", "modes": 1, "harmonic_per_cm": {"r²SCAN+rVV10": 2129, "rev-vdW-DF2": 2048, "PBEsol": 2061}, "with_anharmonicity_per_cm": 2048, "harmonic_with_D_per_cm": 1531, "bond_Å": {"r²SCAN+rVV10": 1.497, "rev-vdW-DF2": 1.511, "PBEsol": 1.513}, "force_constant_eV_per_Å2": 15.6}, {"assignment": "bend of SiH on three Si", "at": "Si8 Si9", "modes": 4, "harmonic_per_cm": {"r²SCAN+rVV10": 626, "rev-vdW-DF2": 603, "PBEsol": 590}, "range_per_cm": [618, 635], "harmonic_with_D_per_cm": 468, "normal_intensity_km_per_mol": {"r²SCAN+rVV10": 1.8, "rev-vdW-DF2": 1.6, "PBEsol": 1.5}}, {"assignment": "bend of SiH on Ge and two Si", "at": "Si4", "modes": 2, "harmonic_per_cm": {"r²SCAN+rVV10": 614, "rev-vdW-DF2": 590, "PBEsol": 578}, "range_per_cm": [609, 642], "harmonic_with_D_per_cm": 454, "normal_intensity_km_per_mol": {"r²SCAN+rVV10": 1.8, "rev-vdW-DF2": 2.0, "PBEsol": 1.1}}], "agreement": "rev-vdW-DF2's wavenumbers lie a mean 3.7% below r²SCAN+rVV10's. PBEsol's wavenumbers lie a mean 4.4% below r²SCAN+rVV10's.", "positions_Å": "Si4 1.92 2.67 13.63; Si8 3.84 6.80 13.62; Si9 7.69 6.80 13.62; H75 1.83 3.59 14.81; H78 3.85 5.91 14.82; H79 7.68 5.91 14.82"}, "after_the_step": {"moving_atoms": "Ge₂Si₃AsH₆", "modes_given": "17 of 36", "bands": [{"assignment": "As–H stretch of AsH₂ on Ge", "at": "As83", "modes": 1, "harmonic_per_cm": {"r²SCAN+rVV10": 2210, "rev-vdW-DF2": 2124, "PBEsol": 2125}, "with_anharmonicity_per_cm": 2134, "harmonic_with_D_per_cm": 1574, "normal_intensity_km_per_mol": {"r²SCAN+rVV10": 0.0, "rev-vdW-DF2": 0.0, "PBEsol": 0.1}, "in_plane_intensity_km_per_mol": {"PBEsol": 26}, "bond_Å": {"r²SCAN+rVV10": 1.515, "rev-vdW-DF2": 1.53, "PBEsol": 1.529}, "force_constant_eV_per_Å2": 17.2}, {"assignment": "Si–H stretch of SiH on three Si", "at": "Si8 Si9", "share_percent": 73, "mixed_with": "As–H stretch of AsH₂ on Ge (26%)", "modes": 2, "harmonic_per_cm": {"r²SCAN+rVV10": 2165, "rev-vdW-DF2": 2093}, "range_per_cm": [2161, 2170], "with_anharmonicity_per_cm": 2087, "harmonic_with_D_per_cm": 1556, "bond_Å": {"r²SCAN+rVV10": 1.492, "rev-vdW-DF2": 1.504, "PBEsol": 1.507}, "force_constant_eV_per_Å2": 16.0}, {"assignment": "symmetric As–H stretch of AsH₂ on Ge", "at": "As83", "share_percent": 52, "mixed_with": "Si–H stretch of SiH on three Si (48%)", "modes": 1, "harmonic_per_cm": {"r²SCAN+rVV10": 2163, "rev-vdW-DF2": 2073}, "with_anharmonicity_per_cm": 2085, "harmonic_with_D_per_cm": 1540, "normal_intensity_km_per_mol": {"r²SCAN+rVV10": 6.8, "rev-vdW-DF2": 1.4}, "bond_Å": {"r²SCAN+rVV10": 1.521, "rev-vdW-DF2": 1.536, "PBEsol": 1.534}, "force_constant_eV_per_Å2": 16.8}, {"assignment": "Si–H stretch of SiH on Ge and two Si", "at": "Si4", "modes": 1, "harmonic_per_cm": {"r²SCAN+rVV10": 2148, "rev-vdW-DF2": 2071, "PBEsol": 2077}, "with_anharmonicity_per_cm": 2068, "harmonic_with_D_per_cm": 1545, "bond_Å": {"r²SCAN+rVV10": 1.494, "rev-vdW-DF2": 1.507, "PBEsol": 1.509}, "force_constant_eV_per_Å2": 15.9}, {"assignment": "Ge–H stretch of GeH on Ge and two Si", "at": "Ge2", "modes": 1, "harmonic_per_cm": {"r²SCAN+rVV10": 2060, "rev-vdW-DF2": 1969, "PBEsol": 1997}, "with_anharmonicity_per_cm": 1980, "harmonic_with_D_per_cm": 1467, "normal_intensity_km_per_mol": {"r²SCAN+rVV10": 11, "rev-vdW-DF2": 10, "PBEsol": 8.8}, "in_plane_intensity_km_per_mol": {"PBEsol": 130}, "bond_Å": {"r²SCAN+rVV10": 1.541, "rev-vdW-DF2": 1.557, "PBEsol": 1.55}, "force_constant_eV_per_Å2": 14.8}, {"assignment": "scissor of AsH₂ on Ge", "at": "As83", "modes": 1, "harmonic_per_cm": {"r²SCAN+rVV10": 978, "rev-vdW-DF2": 948, "PBEsol": 923}, "harmonic_with_D_per_cm": 696, "normal_intensity_km_per_mol": {"r²SCAN+rVV10": 0.0, "rev-vdW-DF2": 0.0, "PBEsol": 0.0}}, {"assignment": "bend of SiH on three Si", "at": "Si8 Si9", "modes": 4, "harmonic_per_cm": {"r²SCAN+rVV10": 633, "rev-vdW-DF2": 609, "PBEsol": 591}, "range_per_cm": [610, 660], "harmonic_with_D_per_cm": 472, "normal_intensity_km_per_mol": {"r²SCAN+rVV10": 1.2, "rev-vdW-DF2": 0.2, "PBEsol": 1.3}}, {"assignment": "bend of SiH on Ge and two Si", "at": "Si4", "modes": 2, "harmonic_per_cm": {"r²SCAN+rVV10": 631, "rev-vdW-DF2": 607, "PBEsol": 591}, "harmonic_with_D_per_cm": 475, "normal_intensity_km_per_mol": {"r²SCAN+rVV10": 1.6, "rev-vdW-DF2": 1.5, "PBEsol": 1.0}}, {"assignment": "rock of AsH₂ on Ge", "at": "As83", "share_percent": 66, "mixed_with": "wag of AsH₂ on Ge (23%)", "modes": 1, "harmonic_per_cm": {"r²SCAN+rVV10": 621, "rev-vdW-DF2": 593, "PBEsol": 588}, "harmonic_with_D_per_cm": 444, "normal_intensity_km_per_mol": {"r²SCAN+rVV10": 0.6, "rev-vdW-DF2": 1.7, "PBEsol": 0.1}}, {"assignment": "bend of GeH on Ge and two Si", "at": "Ge2", "share_percent": 75, "mixed_with": "wag of AsH₂ on Ge (15%)", "modes": 2, "harmonic_per_cm": {"r²SCAN+rVV10": 579, "rev-vdW-DF2": 557, "PBEsol": 553}, "range_per_cm": [576, 581], "harmonic_with_D_per_cm": 417}, {"assignment": "wag of AsH₂ on Ge", "at": "As83", "share_percent": 44, "mixed_with": "bend of GeH on Ge and two Si (38%); rock of AsH₂ on Ge (16%)", "modes": 1, "harmonic_per_cm": {"r²SCAN+rVV10": 568, "rev-vdW-DF2": 547, "PBEsol": 541}, "harmonic_with_D_per_cm": 407, "normal_intensity_km_per_mol": {"r²SCAN+rVV10": 0.9, "rev-vdW-DF2": 0.5, "PBEsol": 0.0}}], "agreement": "rev-vdW-DF2's wavenumbers lie a mean 3.8% below r²SCAN+rVV10's, and it agrees on the order of 13 of 13 pairs of bands 20 to 200 cm⁻¹ apart. PBEsol's wavenumbers lie a mean 4.8% below r²SCAN+rVV10's, and it agrees on the order of 9 of 9 pairs of bands 20 to 200 cm⁻¹ apart.", "positions_Å": "Ge2 3.81 1.32 13.64; Si4 1.89 2.72 13.63; Ge5 5.80 2.71 13.70; Si8 3.82 6.83 13.62; Si9 7.72 6.83 13.62; H75 1.89 3.59 14.85; H78 3.76 5.97 14.84; H79 7.80 5.97 14.83; As83 5.79 3.62 15.98; H84 3.80 0.43 14.90; H85 4.27 3.72 16.00; H86 5.91 5.07 15.58"}, "difference_spectrum": {"about": "r²SCAN+rVV10's harmonic spectrum of the moving groups alone, after the step less before, for a field along the normal, with Gaussian lines 20 cm⁻¹ wide at half height. These are its largest peaks above 1040 cm⁻¹ that come from the bands given, each as the km/mol of one line of the same height. A band that only shifts makes a loss beside a gain, though one of the two can be too low or too weak to be listed. Gases aren't included. Nor are any groups that were held, whose intensities can change by as much or more, as an adsorbate screens or turns them.", "peaks": [{"per_cm": 2165, "gain": 17, "mostly": "symmetric As–H stretch of AsH₂ on Ge"}, {"per_cm": 2139, "mostly": "Si–H stretch of SiH on three Si"}, {"per_cm": 2060, "gain": 11, "mostly": "Ge–H stretch of GeH on Ge and two Si"}], "held_groups": "By PBEsol's forces in fields of ±0.1 V/Å, and with each bond as a local mode, the held bonds' stretches' summed normal intensity goes from 48 to 41 km/mol for 7 Si–H."}, "run_times": ["r²SCAN+rVV10 relaxation in VASP, after a rough warm-up in PBEsol, 2 runs (82 to 86 atoms): 551 to 776 s each on 32 vCPUs (Intel Xeon).", "r²SCAN+rVV10 force constants and dipole derivatives by finite differences in VASP, after a rough warm-up in PBEsol, 6 runs (82 to 86 atoms): 2,004 to 5,894 s each on 32 vCPUs (AMD EPYC).", "r²SCAN+rVV10 forces in two fields along the normal in VASP, after a rough warm-up in PBEsol, 2 runs (82 to 86 atoms): 462 to 558 s each on 32 vCPUs (AMD EPYC, Intel Xeon).", "rev-vdW-DF2 relaxation in VASP, after a rough warm-up in PBEsol, 2 runs (82 to 86 atoms): 658 to 747 s each on 16 vCPUs (AMD EPYC).", "rev-vdW-DF2 force constants and dipole derivatives by finite differences in VASP, after a rough warm-up in PBEsol, 3 runs (82 to 86 atoms): 4,996 to 7,692 s each on 16 vCPUs (AMD EPYC, Intel Xeon).", "rev-vdW-DF2 forces in two fields along the normal in VASP, after a rough warm-up in PBEsol, 2 runs (82 to 86 atoms): 529 to 582 s each on 16 vCPUs (AMD EPYC).", "PBEsol relaxation in VASP, after a rough warm-up in PBEsol, 2 runs (82 to 86 atoms): 452 s each on 16 vCPUs (AMD EPYC, Intel Xeon).", "PBEsol force constants and dipole derivatives by finite differences in VASP, after a rough warm-up in PBEsol, 3 runs (82 to 86 atoms): 1,958 to 4,422 s each on 16 vCPUs (AMD EPYC, Intel Xeon).", "PBEsol Born charges by perturbation theory in VASP, after a rough warm-up in PBEsol, 2 runs (82 to 86 atoms): 1,659 to 1,851 s each on 16 vCPUs (AMD EPYC).", "PBEsol forces in two fields along the normal in VASP, after a rough warm-up in PBEsol, 2 runs (82 to 86 atoms): 333 to 474 s each on 16 vCPUs (AMD EPYC)."]}